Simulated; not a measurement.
{"formula": "US4I", "space_group": "P-1", "property": "plasma frequency and Fermi velocity", "method": {"name": "r²SCAN+rVV10", "program": "The DFT code and BoltzTraP2 26.3.1", "known_error": "In our tests on 28 metals, its plasma frequencies missed the measured ones by 13% in the median and were mostly too high, most of all in the magnets Fe and FeSn, at 1.7 and 2.6 times the measured."}, "notes": ["BoltzTraP2 interpolated the bands from 1874 irreducible k-points. The sums over the Fermi surface are at 300 K, without spin–orbit coupling. The plasma frequency is Drude's, unscreened. All electrons are taken to have one mean free path λ, which isn't calculated. Correlations that make electrons heavier are left out.", "In reality an actinide's 5f bands are much changed by spin–orbit coupling and by correlation, which are left out, so these figures are only a rough guide wherever those bands reach the Fermi level.", "These are the figures of the magnetic order that is given, and can change much with that order.", "The remaining notes are on the crystal's structure and ground state.", "A partly filled 5f shell has several states in r²SCAN, and a calculation can end in one that is up to 0.1 eV per atom above the lowest, with another gap and another ranking of the magnetic orders. An order of the 5f electrons can distort a crystal far more here than it really does: in our tests it strained a cubic one by 3.5%.", "The ground state's moments on uranium are the spins alone, without the orbital moments that spin–orbit coupling brings. The real moments on uranium, and their order, may be quite different, or they may vanish.", "r²SCAN puts the filled 5f levels of uranium too high and the empty ones too low, which can close a gap, and then makes its magnetic order unreliable.", "r²SCAN+rVV10 can give a metal moments that are too large, or that the real one lacks, and can choose the wrong order."], "caution": "Some of these results are doubtful; see the notes after them.", "values": {"plasma_frequency_eV": 0.86, "rms_fermi_velocity_1e5_m_per_s": 1.87, "resistivity_times_mean_free_path_1e-16_ohm_m2": 146, "lowest_plasma_frequency_eV": 0.13, "highest_plasma_frequency_eV": 1.2, "resistivity_times_mean_free_path_along_best_axis_1e-16_ohm_m2": 80.4, "resistivity_times_mean_free_path_along_worst_axis_1e-16_ohm_m2": null, "spin_polarisation_of_current_percent": 5}, "structure": {"cell": {"a": 3.763, "b": 6.662, "c": 6.909, "alpha": 71.02, "beta": 75.01, "gamma": 89.66}, "sites": [["U", "1a", 0, 0, 0], ["S", "2i", 0.3554, 0.0691, 0.2708], ["S", "2i", 0.3828, 0.7568, 0.2871], ["I", "1c", 0, 0.5, 0]], "relaxed_in": "r²SCAN+rVV10", "starting_structure": "a calculated one from the Alexandria database"}, "ground_state": {"method": "r²SCAN+rVV10", "program": "dft", "energy_above_hull_meV_per_atom": 27, "magnetic_order": "ferromagnetic", "kind_of_order_is_decided_in_this_method": false}, "notes_on_the_results": {"notes": ["The plasma frequency is 1.20 eV at 5° from a, 0.87 at 5° from b and 0.13 normal to the ab plane, with a root mean square of 0.86.", "The resistivity times λ is 80.4 × 10⁻¹⁶ Ω m² at 10° from a, 129 at 10° from b and 2800 normal to the ab plane, with a harmonic mean of 146. A product of over 999 isn't given as a value, since it is only rough, and the k-mesh's noise can make it far too low.", "The mean plasma frequency is 0.62 eV for the majority spin and 0.59 eV for the minority spin, which add in squares. In these sums the two spins have 0.18 and 0.03 states per eV and atom, with root-mean-square velocities of 1.48 and 3.27 × 10⁵ m/s. With one relaxation time, the current's spin polarisation is 5%, in favour of the majority spin.", "A plasma frequency under 0.2 eV may be mostly the k-mesh's noise.", "In this method it has few carriers, whose number rests on a slight overlap of the bands, so these figures are only rough.", "The remaining notes are on the crystal's structure and ground state.", "The crystal's relaxation began in space group C2/c with 12 atoms in the primitive cell, and didn't keep that symmetry.", "The magnetic order is undecided, since an order that lay near or below parallel spins in rougher runs has no final run on this structure.", "The ground state's bands, in r²SCAN+rVV10, touch or overlap only slightly, and that functional can close a real gap."]}, "run_times": {"this_property": ["r²SCAN+rVV10 single point with band energies, 6 runs (6 atoms, 616 k-points, spin-polarised): from 17 s (bands at 320 k-points) to 63 s (bands at 937 k-points) on 16 vCPUs, summing to 4.0 min.", "BoltzTraP2, band interpolation and Boltzmann transport, 3 runs (6 atoms, 6 bands): from 5 s (244 irreducible k-points) to 11 s (1,874 irreducible k-points) on 4 vCPUs (AMD EPYC), summing to 22 s.", "Together these used 65 vCPU-minutes."]}}